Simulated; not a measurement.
{"formula": "CaHfCu10", "space_group": "Pmmm", "property": "plasma frequency and Fermi velocity", "method": {"name": "r²SCAN", "program": "The DFT code and BoltzTraP2 26.3.1", "known_error": "In our tests on 28 metals, its plasma frequencies missed the measured ones by 13% in the median and were mostly too high, most of all in the magnets Fe and FeSn, at 1.7 and 2.6 times the measured."}, "notes": ["BoltzTraP2 interpolated the bands from 3568 irreducible k-points. The sums over the Fermi surface are at 300 K, without spin–orbit coupling. The plasma frequency is Drude's, unscreened. All electrons are taken to have one mean free path λ, which isn't calculated. Correlations that make electrons heavier are left out."], "structure": {"cell": {"a": 4.014, "b": 4.93, "c": 8.537}, "sites": [["Ca", "1a", 0, 0, 0], ["Hf", "1g", 0, 0.5, 0.5], ["Cu", "1d", 0.5, 0, 0.5], ["Cu", "1f", 0.5, 0.5, 0], ["Cu", "2q", 0, 0, 0.3408], ["Cu", "2r", 0, 0.5, 0.1757], ["Cu", "4v", 0.5, 0.2575, 0.2615]], "relaxed_in": "r²SCAN", "starting_structure": "a calculated one from the Alexandria database"}, "values": {"plasma_frequency_eV": 5.08, "rms_fermi_velocity_1e5_m_per_s": 5.2, "resistivity_times_mean_free_path_1e-16_ohm_m2": 11.0, "lowest_plasma_frequency_eV": 3.86, "highest_plasma_frequency_eV": 6.68, "resistivity_times_mean_free_path_along_best_axis_1e-16_ohm_m2": 6.78, "resistivity_times_mean_free_path_along_worst_axis_1e-16_ohm_m2": 17.6}, "ground_state": {"method": "r²SCAN", "program": "dft", "energy_above_hull_meV_per_atom": 57, "magnetic_order": "none"}, "notes_on_the_results": {"notes": ["The plasma frequency is 6.68 eV along a, 4.22 along c and 3.86 along b, with a root mean square of 5.08. On their own k-mesh, these sums have 0.51 states per eV and atom at the Fermi level.", "The resistivity times λ is 6.78 × 10⁻¹⁶ Ω m² along a, 14.5 along c and 17.6 along b, with a harmonic mean of 11.0."]}, "run_times": {"this_property": ["r²SCAN single point with band energies, 15 runs (12 atoms, 252 k-points): from 14 s (bands at 90 k-points) to 48 s (bands at 594 k-points) on 16 vCPUs, summing to 7.9 min.", "BoltzTraP2, band interpolation and Boltzmann transport, 4 runs (12 atoms, 8 bands): from 6 s (90 irreducible k-points) to 20 s (1,368 irreducible k-points) on 4 vCPUs (AMD EPYC), summing to 47 s.", "BoltzTraP2, band interpolation and Boltzmann transport (12 atoms, 8 bands, 3,568 irreducible k-points): 48 s on 32 vCPUs (Intel Xeon).", "Together these used 2.6 vCPU-hours."]}}